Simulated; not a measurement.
{"formula": "U2W2C3", "space_group": "C2/m", "property": "electric field gradients and quadrupole couplings", "method": {"name": "r²SCAN", "program": "dft", "known_error": "In our tests on 74 crystals, none a known magnet or with a U, 83 quadrupole couplings lay typically 10% from the measured ones, but small ones can be far off, and in four salts with nearly degenerate d orbitals Fe's Mössbauer splittings were mostly 1.6 to 3 times too large."}, "notes": ["The gradients are for atoms at rest. Vzz is the tensor's principal value of largest size. A site's number counts its element's sites in the structure's order.", "Spin–orbit coupling is left out, which can move the gradients at and beside U and W. In our tests it moved some heavy elements' by next to nothing, and Bi's in Bi₂Se₃ by over half.", "We haven't compared a gradient at W with measurement, so the known error doesn't cover it.", "The gradients are those of the magnetic state, whose order, uneven filling of the orbitals or slight distortion can give a site a gradient or an asymmetry that the structure's symmetry forbids. Where it makes a site's atoms differ, the largest is given.", "The remaining notes are on the crystal's structure and ground state.", "A partly filled 5f shell has several states in r²SCAN, and a calculation can end in one that is up to 0.1 eV per atom above the lowest, with another gap and another ranking of the magnetic orders. In our tests, r²SCAN's volumes for metals with moments on uranium ran from 4% too small to 7% too large. In our tests against measurement, r²SCAN bound uranium's carbides too weakly, by 0.05 to 0.3 eV per atom, and most where they have least carbon.", "DFT can miss strong correlation in the 5f bands of uranium, so the real states at the Fermi level may be quite different.", "r²SCAN can give a metal moments that are too large, or that the real one lacks, and can choose the wrong order."], "caution": "Some of these results are doubtful; see the notes after them.", "structure": {"cell": {"a": 11.402, "b": 3.228, "c": 5.637, "beta": 104.27}, "sites": [["U", "4i", 0.397, 0, 0.663], ["W", "4i", 0.1553, 0, 0.8777], ["C", "2a", 0, 0, 0], ["C", "4i", 0.2567, 0, 0.2588]], "relaxed_in": "r²SCAN", "starting_structure": "a calculated one from the Materials Project"}, "values": {"sites": {"U": {"Vzz_1e21_V_per_m2": null}, "W": {"Vzz_1e21_V_per_m2": -23.0, "asymmetry": 0.67}, "C1": {"Vzz_1e21_V_per_m2": -1.9, "asymmetry": 0.02, "Vzz_axis": "towards a neighbouring W"}, "C2": {"Vzz_1e21_V_per_m2": 0.43, "asymmetry": 0.76, "Vzz_axis": "at 75° to its shortest bond (to W)"}}}, "ground_state": {"method": "r²SCAN", "program": "dft", "energy_above_hull_meV_per_atom": 129, "magnetic_order": "antiferromagnetic"}, "notes_on_the_results": {"notes": ["In 10²¹ V/m², Vzz comes out as −42.2 (asymmetry 0.54) at U. That isn't given as a value, since the f shell may be partly filled, and this calculation can't be relied on for which of its orbitals are filled.", "By Löwdin's projections, C1's p orbital along the axis of Vzz holds 1.16 electrons, and the two across it 1.04 each on average; C2's p orbital along the axis of Vzz holds 1.06 electrons, and the two across it 1.09 each on average. These counts move charge from anions to cations, so they compare only between sites with like neighbours, and to about 0.03 electron. In our tests an imbalance of under 0.2 electron followed the gradient poorly.", "At W, a coarser mesh of k-points may change the gradient by up to a quarter, or by 0.04 × 10²¹ V/m² where it is small.", "The remaining notes are on the crystal's structure and ground state.", "The ground state's moments on uranium are the spins alone, without the orbital moments that spin–orbit coupling brings. The real moments on uranium, and their order, may be quite different, and in many such metals they vanish."]}, "run_times": {"this_property": ["r²SCAN single point with electric field gradients, 2 runs (14 atoms, spin-polarised): 62 s (432 k-points) and 1.8 min (968 k-points) on 16 vCPUs (AMD EPYC).", "r²SCAN single point (14 atoms, 486 k-points, spin-polarised): 74 s on 16 vCPUs (AMD EPYC).", "Together these used 65 vCPU-minutes."]}}